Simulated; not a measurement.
{"formula": "ZrPt", "space_group": "Cmcm", "property": "formation and cohesive energy", "units": {"formation energy": "eV per atom", "cohesive energy": "eV per atom"}, "notes": ["These energies are for 0 K, without zero-point motion, and without spin–orbit coupling unless their method names it.", "The starting structure is a calculated one from the Materials Project, with 4 atoms in the primitive cell.", "A method without structure_from relaxed the crystal itself. Its time sums all of its runs on this crystal, with any search of magnetic orders. A method with structure_from starts from that ground state, whose runs its time leaves out, and so does one with relaxed_again_from, which then relaxes the crystal by its own method. Runs on elements and free atoms, which many crystals share, are mostly left out too. Machines differ, so like runs' times can differ severalfold. K-points are counted before symmetry."], "notes_on_several_methods": [{"methods": ["r²SCAN", "r²SCAN, corrected for spin–orbit coupling"], "note": "Its formation energy is from ω-Zr (space group P6/mmm, lower in r²SCAN than its usual form) and fcc Pt (space group Fm-3m)."}], "calculated": {"learned potentials": [{"method": "MACE-MPA-0 (a learned potential that was trained on PBE), at its own relaxed structure and not DFT's", "program": "UPET 0.3.1; MACE 0.3.16; ASE 3.30", "values": {"formation energy": -1.078}, "vCPU_hours": 0.38, "longest_run": "The learned potentials MACE-MPA-0, PET-MAD, PET-OMat and PET-OMATPES, relaxation in each (16 atoms): 36 s on 4 vCPUs (AMD EPYC)", "time_is_shared_with": ["PET-MAD", "PET-OMATPES", "PET-OMat"]}, {"method": "PET-MAD (a learned potential that was trained on r²SCAN), at its own relaxed structure and not DFT's", "program": "UPET 0.3.1; MACE 0.3.16; ASE 3.30", "values": {"formation energy": -1.211}, "vCPU_hours": 0.38, "longest_run": "The learned potentials MACE-MPA-0, PET-MAD, PET-OMat and PET-OMATPES, relaxation in each (16 atoms): 36 s on 4 vCPUs (AMD EPYC)", "time_is_shared_with": ["PET-OMATPES", "PET-OMat", "MACE-MPA-0"]}, {"method": "PET-OMat (a learned potential that was trained on PBE), at its own relaxed structure and not DFT's", "program": "UPET 0.3.1; MACE 0.3.16; ASE 3.30", "values": {"formation energy": -1.108}, "vCPU_hours": 0.38, "longest_run": "The learned potentials MACE-MPA-0, PET-MAD, PET-OMat and PET-OMATPES, relaxation in each (16 atoms): 36 s on 4 vCPUs (AMD EPYC)", "time_is_shared_with": ["PET-MAD", "PET-OMATPES", "MACE-MPA-0"]}, {"method": "PET-OMATPES (a learned potential that was trained on r²SCAN), at its own relaxed structure and not DFT's", "program": "UPET 0.3.1; MACE 0.3.16; ASE 3.30", "values": {"formation energy": -1.209}, "vCPU_hours": 0.38, "longest_run": "The learned potentials MACE-MPA-0, PET-MAD, PET-OMat and PET-OMATPES, relaxation in each (16 atoms): 36 s on 4 vCPUs (AMD EPYC)", "time_is_shared_with": ["PET-MAD", "PET-OMat", "MACE-MPA-0"]}], "the local density approximation": [{"method": "LDA", "program": "our DFT code", "notes": ["Its PAW files were made for PBE, and in tests two programs' LDA formation energies typically differed by 0.01 eV per atom, and by 0.02 in oxides."], "values": {"formation energy": -1.109}, "vCPU_hours": 0.082, "longest_run": "Our DFT code, LDA single point with band energies (4 atoms, 576 k-points, bands at 490 k-points): 12 s on 4 vCPUs (AMD EPYC)"}], "GGAs": [{"method": "BLYP", "program": "our DFT code", "values": {"formation energy": -1.213}, "vCPU_hours": 0.09, "longest_run": "Our DFT code, BLYP single point with band energies (4 atoms, 540 k-points, bands at 446 k-points): 15 s on 4 vCPUs (AMD EPYC)"}, {"method": "PBE", "program": "VASP 6.6.1", "values": {"formation energy": -1.106}}, {"method": "PBE", "program": "our DFT code", "values": {"formation energy": -1.103}, "vCPU_hours": 0.082, "longest_run": "Our DFT code, PBE relaxation (4 atoms, 480 k-points, 6 steps): 11 s on 4 vCPUs (AMD EPYC)"}, {"method": "PBEsol", "program": "our DFT code", "values": {"formation energy": -1.096}, "vCPU_hours": 0.097, "longest_run": "Our DFT code, PBEsol single point with band energies (4 atoms, 576 k-points, bands at 490 k-points): 16 s on 4 vCPUs (AMD EPYC)"}, {"method": "PBEsol", "program": "VASP 6.6.1", "values": {"formation energy": -1.101}}, {"method": "revPBE", "program": "our DFT code", "values": {"formation energy": -1.1}, "vCPU_hours": 0.16, "longest_run": "Our DFT code, revPBE relaxation (4 atoms, 2,700 k-points, 6 steps): 23 s on 16 vCPUs (Intel Xeon)"}, {"method": "RPBE", "program": "our DFT code", "values": {"formation energy": -1.098}, "vCPU_hours": 0.09, "longest_run": "Our DFT code, RPBE relaxation (4 atoms, 480 k-points, 6 steps): 13 s on 4 vCPUs (AMD EPYC)"}], "GGAs with dispersion forces": [{"method": "BEEF-vdW", "program": "VASP 6.6.1", "notes": ["Its formation energy is from hcp Zr (space group P6_3/mmc) and fcc Pt (space group Fm-3m, ferromagnetic in BEEF-vdW, unlike the real metal)."], "values": {"formation energy": -1.054}}, {"method": "optB86b-vdW", "program": "VASP 6.6.1", "values": {"formation energy": -1.122}}, {"method": "optB88-vdW", "program": "VASP 6.6.1", "values": {"formation energy": -1.163}}, {"method": "PBE+D3", "program": "our DFT code", "values": {"formation energy": -1.083}, "vCPU_hours": 0.08, "longest_run": "Our DFT code, PBE+D3 single point with band energies (4 atoms, 576 k-points, bands at 490 k-points): 12 s on 4 vCPUs (AMD EPYC)"}, {"method": "rev-vdW-DF2", "program": "VASP 6.6.1", "values": {"formation energy": -1.126}}, {"method": "revPBE+D3", "program": "our DFT code", "values": {"formation energy": -1.058}, "vCPU_hours": 0.15, "longest_run": "Our DFT code, revPBE+D3 relaxation (4 atoms, 3,000 k-points, 5 steps): 23 s on 16 vCPUs (Intel Xeon)"}, {"method": "rVV10", "program": "VASP 6.6.1", "values": {"formation energy": -1.073}}, {"method": "vdW-DF-cx", "program": "VASP 6.6.1", "values": {"formation energy": -1.11}}, {"method": "vdW-DF2", "program": "VASP 6.6.1", "values": {"formation energy": -1.151}}, {"method": "vdW-DF3-opt2", "program": "VASP 6.6.1", "values": {"formation energy": -1.126}}, {"method": "BEEF-vdW, with its ensemble's spread", "program": "VASP 6.6.1", "relaxed_again_from": "r²SCAN", "uncertainty_of_the_calculation": {"formation energy": 0.18}, "values": {"formation energy": -1.054}}], "meta-GGAs": [{"method": "LAK", "program": "VASP 6.6.1", "notes": ["Its formation energy is from hcp Zr (space group P6_3/mmc) and fcc Pt (space group Fm-3m, ferromagnetic in LAK, unlike the real metal)."], "values": {"formation energy": -1.196}}, {"method": "MS2", "program": "VASP 6.6.1", "values": {"formation energy": -1.117}}, {"method": "OFR2", "program": "VASP 6.6.1", "notes": ["In our tests this functional took one or more elements, which it isn't run on, to energies that seem too low by over 0.1 eV per atom. A compound could do the same."], "values": {"formation energy": -1.185}}, {"method": "revTPSS", "program": "VASP 6.6.1", "notes": ["In our tests this functional took one or more elements, which it isn't run on, to energies that seem too low by over 0.1 eV per atom. A compound could do the same."], "values": {"formation energy": -1.042}}, {"method": "r²SCAN", "program": "our DFT code", "values": {"formation energy": -1.207, "cohesive energy": 6.89}, "vCPU_hours": 0.17, "longest_run": "Our DFT code, r²SCAN relaxation (4 atoms, 3,000 k-points, 8 steps): 20 s on 16 vCPUs (AMD EPYC)"}, {"method": "r²SCAN", "program": "VASP 6.6.1", "values": {"formation energy": -1.211, "cohesive energy": 6.88}}, {"method": "r²SCAN", "program": "ABINIT 10.8.3", "values": {"formation energy": -1.223}}, {"method": "r²SCAN+D3", "program": "our DFT code", "values": {"formation energy": -1.196}, "vCPU_hours": 0.099, "longest_run": "Our DFT code, r²SCAN+D3 relaxation (4 atoms, 3,000 k-points, 7 steps): 11 s on 16 vCPUs (AMD EPYC)"}, {"method": "r²SCAN+D4", "program": "our DFT code", "values": {"formation energy": -1.187}, "vCPU_hours": 0.15, "longest_run": "Our DFT code, r²SCAN+D4 relaxation (4 atoms, 3,000 k-points, 8 steps): 20 s on 16 vCPUs (AMD EPYC)"}, {"method": "r²SCAN+rVV10", "program": "our DFT code", "notes": ["Its formation energy is from ω-Zr (space group P6/mmm, lower in r²SCAN+rVV10 than its usual form) and fcc Pt (space group Fm-3m)."], "values": {"formation energy": -1.188, "cohesive energy": 7.24}, "vCPU_hours": 0.16, "longest_run": "Our DFT code, r²SCAN+rVV10 relaxation (4 atoms, 3,000 k-points, 8 steps): 41 s on 4 vCPUs (Intel Xeon 6975P-C)"}, {"method": "r²SCAN-L", "program": "VASP 6.6.1", "notes": ["In our tests this functional took one or more elements, which it isn't run on, to energies that seem too low by over 0.1 eV per atom. A compound could do the same."], "values": {"formation energy": -1.143}}, {"method": "SCAN", "program": "VASP 6.6.1", "values": {"formation energy": -1.398}, "notes_on_the_results": {"notes": ["Its formation energy is from ω-Zr (space group P6/mmm; SCAN puts this form 15 meV per atom lower than hcp Zr) and fcc Pt (space group Fm-3m, ferromagnetic in SCAN, unlike the real metal)."]}}, {"method": "r²SCAN+rVV10, corrected for spin–orbit coupling", "program": "our DFT code", "structure_from": "r²SCAN+rVV10", "spin_orbit_shift_from": {"formation energy": "r²SCAN+rVV10+SOC in our DFT code", "cohesive energy": "r²SCAN+rVV10+SOC in our DFT code"}, "notes": ["Its formation energy is from ω-Zr (space group P6/mmm, lower in r²SCAN+rVV10 than its usual form) and fcc Pt (space group Fm-3m)."], "values": {"formation energy": -1.18, "cohesive energy": 6.91}, "vCPU_hours": 0.093, "longest_run": "Our DFT code, r²SCAN+rVV10+SOC single point with density of states (4 atoms, 1,944 k-points): 21 s on 16 vCPUs (AMD EPYC)"}, {"method": "r²SCAN, corrected for spin–orbit coupling", "program": "our DFT code", "structure_from": "r²SCAN", "spin_orbit_shift_from": {"formation energy": "r²SCAN+SOC in our DFT code", "cohesive energy": "r²SCAN+SOC in our DFT code"}, "values": {"formation energy": -1.199, "cohesive energy": 6.57}, "vCPU_hours": 0.089, "longest_run": "Our DFT code, r²SCAN+SOC single point with density of states (4 atoms, 1,944 k-points): 20 s on 16 vCPUs (AMD EPYC)"}], "hybrid functionals": [{"method": "B3LYP", "program": "our DFT code", "values": {"formation energy": -1.334}, "vCPU_hours": 4.2, "longest_run": "Our DFT code, B3LYP relaxation (4 atoms, 315 k-points, 8 steps): 7.3 min on 16 vCPUs (Intel Xeon)", "notes_on_the_results": {"notes": ["Its formation energy is from hcp Zr (space group P6_3/mmc) and fcc Pt (space group Fm-3m, ferromagnetic in the lowest state that our search found in B3LYP, unlike the real metal)."]}}, {"method": "HSE06", "program": "our DFT code", "notes": ["Its formation energy is from hcp Zr (space group P6_3/mmc) and fcc Pt (space group Fm-3m, ferromagnetic in the lowest state that our search found in HSE06, unlike the real metal; the moments lower it by about 40 meV per atom)."], "values": {"formation energy": -1.252}, "vCPU_hours": 2.2, "longest_run": "Our DFT code, HSE06 relaxation (4 atoms, 315 k-points, 7 steps): 5.0 min on 16 vCPUs (AMD EPYC)"}, {"method": "HSE06", "program": "VASP 6.6.1", "notes": ["Its formation energy is from hcp Zr (space group P6_3/mmc) and fcc Pt (space group Fm-3m, ferromagnetic in the lowest state that our search found in HSE06, unlike the real metal; the moments lower it by about 40 meV per atom)."], "values": {"formation energy": -1.268}}, {"method": "HSE06+D3", "program": "our DFT code", "values": {"formation energy": -1.233}, "vCPU_hours": 2.4, "longest_run": "Our DFT code, HSE06+D3 relaxation (4 atoms, 324 k-points, 6 steps): 4.3 min on 16 vCPUs (AMD EPYC)", "notes_on_the_results": {"notes": ["Its formation energy is from ω-Zr (space group P6/mmm; HSE06+D3 puts this form 19 meV per atom lower than hcp Zr) and fcc Pt (space group Fm-3m, ferromagnetic in the lowest state that our search found in HSE06+D3, unlike the real metal; the moments lower it by about 40 meV per atom)."]}}, {"method": "HSEsol", "program": "our DFT code", "values": {"formation energy": -1.248}, "vCPU_hours": 2.4, "longest_run": "Our DFT code, HSEsol relaxation (4 atoms, 315 k-points, 6 steps): 3.1 min on 16 vCPUs (AMD EPYC)", "notes_on_the_results": {"notes": ["Its formation energy is from ω-Zr (space group P6/mmm; HSEsol puts this form 12 meV per atom lower than hcp Zr) and fcc Pt (space group Fm-3m, ferromagnetic in the lowest state that our search found in HSEsol, unlike the real metal)."]}}, {"method": "PBE0", "program": "our DFT code", "values": {"formation energy": -1.26}, "vCPU_hours": 5.3, "longest_run": "Our DFT code, PBE0 single point (4 atoms, 315 k-points, spin-polarised): 12 min on 16 vCPUs (AMD EPYC)", "notes_on_the_results": {"notes": ["Its formation energy is from hcp Zr (space group P6_3/mmc) and fcc Pt (space group Fm-3m, ferromagnetic in the lowest state that our search found in PBE0, unlike the real metal)."]}}, {"method": "r²SCANh", "program": "our DFT code", "values": {"formation energy": -1.268}, "vCPU_hours": 1.7, "longest_run": "Our DFT code, r²SCANh relaxation (4 atoms, 315 k-points, 7 steps): 3.1 min on 16 vCPUs (AMD EPYC)", "notes_on_the_results": {"notes": ["Its formation energy is from ω-Zr (space group P6/mmm; r²SCANh puts this form 13 meV per atom lower than hcp Zr) and fcc Pt (space group Fm-3m, ferromagnetic in the lowest state that our search found in r²SCANh, unlike the real metal)."]}}, {"method": "HSE06, corrected for spin–orbit coupling", "program": "our DFT code", "structure_from": "HSE06", "spin_orbit_shift_from": {"formation energy": "r²SCAN+SOC in our DFT code"}, "notes": ["Its formation energy is from hcp Zr (space group P6_3/mmc) and fcc Pt (space group Fm-3m, ferromagnetic in the lowest state that our search found in HSE06, unlike the real metal; the moments lower it by about 40 meV per atom)."], "values": {"formation energy": -1.245}, "vCPU_hours": 0.1, "longest_run": "Our DFT code, r²SCAN+SOC single point with density of states (4 atoms, 1,944 k-points): 23 s on 16 vCPUs (AMD EPYC)"}], "the RPA": [{"method": "RPA", "program": "VASP 6.6.1", "structure_from": "r²SCAN", "qualified_as": {"formation energy": "from hcp Zr"}, "uncertainty_of_the_calculation": {"formation energy": 0.03, "cohesive energy": 0.19}, "notes": ["The RPA's orbitals, r²SCAN's and not PBEsol's, were chosen here partly because they matched measured energies and volumes slightly better, in tests that may have included this crystal."], "values": {"formation energy": -1.13, "cohesive energy": 6.89}}]}, "without_a_value": [{"methods": ["AM05 in VASP"], "why": "It gave no result. The electrons did not reach self-consistency."}, {"methods": ["AFQMC on cohesion, on r²SCAN in our DFT code"], "why": "Our set-up doesn't run it: As it's set up here, AFQMC walks closed shells at one k-point, so it takes only an insulator without moments, and this crystal isn't one."}, {"methods": ["diffusion Monte Carlo on cohesion, on r²SCAN in our DFT code"], "why": "Our set-up doesn't run it: As it's set up here, diffusion Monte Carlo takes only an insulator without moments, and this crystal isn't one."}]}